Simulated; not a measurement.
{"formula": "La3NiInS7", "space_group": "P6_3", "property": "surface energy and band edges", "of": {"face": "(0 0 0 1)", "terminations": ["In, with Ni at 0.67 Å and 3 S at 1.05 Å beneath it as cut", "S, with 3 La at 1.24 Å beneath it as cut"]}, "method": {"name": "r²SCAN on a slab", "program": "dft"}, "notes": ["The cut isn't flat, but goes round some atoms.", "The cut breaks 6.8 La–S (2.96 to 3.13 Å), 3.4 Ni–S (2.56 Å) and 2.3 In–S (2.41 Å) bonds per nm², for the two new faces together.", "The slab's two sides differ, so its energy and stress are their means, and any pair of numbers is in the order of the terminations.", "The slab is bare and stoichiometric. A learned potential (PET-OMat) chose its cut.", "The remaining notes are on the crystal's structure and ground state.", "r²SCAN can choose the wrong magnetic order, or give one to a crystal that really has none."], "caution": "Some of these results are doubtful; see the notes after them.", "values": {"mean_surface_energy_J_per_m2": null, "ionisation_energy_eV": null, "electron_affinity_eV": null}, "structure": {"cell": {"a": 10.111, "c": 6.391}, "sites": [["La", "6c", 0.1541, 0.3734, 0], ["Ni", "2a", 0, 0, 0.3247], ["In", "2b", "1/3", "2/3", 0.4296], ["S", "2b", "1/3", "2/3", 0.806], ["S", "6c", 0.0809, 0.5642, 0.2648], ["S", "6c", 0.0939, 0.2203, 0.5874]], "relaxed_in": "r²SCAN", "starting_structure": "a measured one from the Crystallography Open Database", "slab": {"atoms": 72, "thickness_A": 19.2, "surface_cell": {"a": 10.11, "b": 10.11, "gamma": 120.0}}}, "ground_state": {"method": "r²SCAN", "program": "dft", "energy_above_hull_meV_per_atom": 8, "magnetic_order": "antiferromagnetic"}, "notes_on_the_results": {"notes": ["Those differ slightly, which adds to the error of any difference between the runs, and can by itself fail a check.", "As cut, the slab has an electric field inside, from a polar cut or from charge that passes between its sides, and it wasn't relaxed. Another termination of this face needn't have one. Such a field tilts a slab's levels, and makes its energy depend on its thickness. So its figures are unreliable, and none is given as a value.", "The remaining notes are on the crystal's structure and ground state.", "Without a U, the gap in r²SCAN of a compound with moments on an open d shell can be several times too narrow."], "on_the_method": {"known_error": "None applies, since it gives no value."}}, "run_times": {"this_property": ["The learned potential PET-OMat, first guess at the structure, which DFT may not use (24 atoms): 8 s on 4 vCPUs (AMD EPYC).", "The learned potential PET-OMat, screening and relaxations of candidate slabs, 4 runs (at most 96 atoms): from 90 s (1 face) to 8.1 min (13 faces) on 16 vCPUs (AMD EPYC), summing to 16 min.", "r²SCAN relaxation in a fixed cell, 5 runs (spin-polarised, cell with vacuum): from 83 s (48 atoms, 6 k-points, 5 steps) to 2.9 min (72 atoms, 16 k-points, 5 steps) on 16 vCPUs (AMD EPYC), summing to 11 min.", "r²SCAN single point, 19 runs (spin-polarised): from 25 s (24 atoms, 28 k-points) to 16 min (72 atoms, 30 k-points, cell with vacuum) on 16 vCPUs (AMD EPYC), summing to 64 min.", "r²SCAN single point, 3 runs (24 atoms, spin-polarised): from 31 s (16 k-points) to 72 s (24 k-points) on 4 vCPUs (AMD EPYC), summing to 2.7 min.", "r²SCAN single point with band energies, 3 runs (72 atoms, spin-polarised, cell with vacuum): from 3.4 min (8 k-points, bands at 17 k-points) to 4.0 min (36 k-points, bands at 6 k-points) on 16 vCPUs (AMD EPYC), summing to 11 min.", "r²SCAN single point with band energies (24 atoms, 16 k-points, bands at 1 k-point, spin-polarised): 41 s on 4 vCPUs (AMD EPYC).", "HSE06 single point with band energies (24 atoms, 16 k-points, bands at 2 k-points, spin-polarised): 2.3 min on 16 vCPUs (AMD EPYC).", "HSE06 single point, 3 runs (48 atoms, 4 k-points, spin-polarised, cell with vacuum): 3.0 to 12 min each on 16 vCPUs (AMD EPYC), summing to 19 min.", "r²SCAN single point, 2 runs (72 atoms, spin-polarised, cell with vacuum): 3.9 min (4 k-points) and 23 min (36 k-points) on 16 vCPUs (AMD EPYC).", "r²SCAN relaxation in a fixed cell, 2 runs (spin-polarised, cell with vacuum, 7 steps): 7.6 min (48 atoms, 4 k-points) and 37 min (72 atoms, 9 k-points) on 16 vCPUs.", "Together these used 52 vCPU-hours.", "These runs were for 7 cuts of its faces together."]}}